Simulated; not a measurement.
{"material": "amorphous SiO₂/largely crystalline HfO₂ with an oxide layer of 75% Gd and 25% B", "family": "dipole layers between amorphous silica and largely crystalline hafnia", "design": {"dopant": "B", "codopant": "Gd", "share": 75}, "added_cations_1e14_per_cm2": {"B": 1.81, "Gd": 5.44}, "method": "Learned potentials made this structure. NEP89 quenched the two films, and PET-MAD relaxed them, and then, with every mass set to 25 u, melted the middle of the stack at 5000 K, held it at 3200 K for 4.5 ps, cooled it to 1400 K in 9 ps and then to 100 K, and relaxed it. r²SCAN in VASP at 420 eV (PAW, Γ point, dipole correction) then relaxed it for up to 12 steps, towards 0.12 eV/Å. Atoms tagged 0 stayed where the potentials put them, and those tagged 2 moved as one body. A threshold shift is the vacuum step of a blank, which is the same stack with a layer of HfO₂, less this stack's. The learned potential is poor for open 4f shells, so it melted Y in place of Gd, and only the DFT relaxation tells the two apart. There Gd is trivalent, with its 4f electrons held in the core, so their levels are left out of the gap. Our DFT code has no PAW file of Eu, Gd or Yb with 4f in the core, so VASP calculated these cells. The undoped ones are our DFT code's.", "check_against_measurements": "This method missed its check: for six elements, differences between mean shifts were 0.32 V off, where 0.25 was allowed and predicting no change gives 0.44. That supports a large change's direction, and not its size. The other quantities are unchecked. No measured shift was compared for B. Measured with Gd alone, in other stacks: about −0.35 V from a cap of unknown dose, though +0.11 V without the gate's silicon overlayer (Caraveo-Frescas et al., Applied Physics Letters, 2012).", "limits": "There is no silicon channel, gate metal or fixed charge, and the layer was put at the interface by hand. The potentials have no explicit long-range electrostatics. PET-MAD's energies favour large dipoles more than r²SCAN's do, so it probably exaggerates differences between layers. The slab's free faces can set its gap. The melt's height is fixed by an assumed volume for each oxide, which the added thickness mostly repeats.", "note": "This is one small glass. Its step scatters from glass to glass by 0.6 to 1.2 V, depending on the layer, so only the mean of many is a prediction. A state's shares are of its weight inside VASP's PAW spheres, and another division would give other shares.", "zero_of_the_shifts": "The blank only adds HfO₂ to HfO₂, which should shift nothing, yet its vacuum step lies 0.26 ± 0.05 V from that of the stack with no layer, for an unknown cause. So the zero of these shifts is unsure by about that much, and those from the blank were mostly more negative than the measured ones.", "threshold_shift_of_all_cells_V": {"mean": -0.361, "standard_error": 0.087, "cells": 128, "mean_from_the_stack_with_no_layer": -0.096}, "r2SCAN": {"vacuum_step_hafnia_less_silica_eV": 0.245, "slab_gap_eV": 3.786, "highest_filled_state_shares": {"O": 0.92, "Si": 0.0, "Hf": 0.08, "Gd": 0.0, "B": 0.0}, "lowest_empty_state_shares": {"O": 0.53, "Si": 0.39, "Hf": 0.02, "Gd": 0.07, "B": 0.0}, "threshold_shift_V": -1.872, "largest_force_left_eV_per_angstrom": 0.353, "dopants": {"B": {"effective_coordination_number": 2.96, "oxygen_bond_angstrom": 1.369, "share_of_its_oxygens_on_Si": 0.0, "share_of_its_oxygens_on_Hf": 0.5}, "Gd": {"effective_coordination_number": 5.58, "oxygen_bond_angstrom": 2.292, "share_of_its_oxygens_on_Si": 0.35, "share_of_its_oxygens_on_Hf": 0.58}}, "Si_O_Si_bridges": 43, "oxygens_on_one_Si": 10, "O_O_bonds": 0}, "structure_from_the_learned_potentials": {"cell_angstrom": [10.5, 10.5, 29.0], "elements": "O O O Si O Si Si Si O O O O O O Si O Si Si O O O O O O Si O Si O O Si Si Si O Si O O O Si Si O O O O O O O O Si O O O Si O Si O O O O O O Si O Si O Si O Si O Si O Si O O O O O O O Hf O O O O O O Hf Hf Hf O Hf O Hf O O Hf O O O O O O O O O O Hf O O Hf O O O O Hf O Hf Hf O O O O Hf O Hf O O Hf O O O Hf Hf O O Hf Hf Hf Hf O Hf Hf O O Hf O Gd O O O O O O Gd O O B Gd Gd O Gd O O B Gd", "tags": "10100011111111100111100011000101010111110011101110101110000000100111000011211211212212221111122212121121122211221111222221211221111121222221222111111111111111111111", "positions_angstrom": [[5.209, 8.0, 11.374], [4.009, 0.845, 5.698], [0.53, 0.511, 11.483], [4.506, 9.771, 5.813], [3.148, 3.468, 6.165], [2.521, 4.906, 6.762], [3.374, 4.983, 9.734], [8.942, 2.984, 9.187], [6.035, 3.561, 12.299], [9.161, 6.964, 12.363], [8.039, 1.79, 12.171], [0.819, 8.918, 12.988], [1.972, 5.228, 10.548], [6.097, 5.774, 18.154], [7.479, 3.225, 11.726], [4.399, 2.02, 8.058], [7.486, 9.611, 6.004], [3.753, 2.041, 9.582], [3.894, 1.546, 13.362], [2.194, 1.626, 9.834], [7.607, 9.005, 11.9], [7.993, 0.663, 5.863], [10.472, 0.589, 6.247], [8.596, 8.468, 5.59], [6.096, 9.346, 11.357], [7.227, 6.612, 10.662], [9.773, 7.464, 6.146], [3.448, 8.718, 5.102], [9.188, 4.302, 8.275], [4.101, 0.601, 12.096], [3.411, 1.947, 6.76], [9.321, 5.493, 13.048], [0.634, 7.739, 5.256], [0.954, 1.949, 10.829], [2.069, 1.305, 7.418], [2.921, 10.005, 11.83], [0.456, 5.231, 12.912], [8.329, 7.676, 11.212], [1.74, 4.612, 12.064], [7.628, 3.239, 10.072], [2.666, 6.396, 6.054], [0.243, 10.16, 8.643], [9.131, 8.294, 9.972], [3.863, 3.523, 10.116], [1.469, 3.002, 11.96], [9.349, 5.873, 6.073], [6.083, 9.78, 9.787], [1.361, 9.582, 11.614], [1.125, 8.568, 10.318], [8.902, 1.745, 8.141], [4.561, 1.187, 10.664], [9.834, 4.478, 6.786], [4.566, 5.793, 10.411], [4.591, 0.475, 18.872], [10.241, 2.687, 10.101], [1.863, 9.152, 6.942], [10.144, 7.732, 7.722], [6.03, 9.548, 5.231], [9.42, 3.087, 5.981], [0.948, 4.583, 6.935], [9.185, 1.55, 6.541], [3.348, 5.159, 8.119], [5.672, 6.893, 10.284], [7.209, 9.273, 7.567], [2.166, 7.961, 5.827], [8.534, 4.388, 12.239], [10.452, 8.626, 9.116], [8.744, 2.473, 15.046], [1.078, 0.036, 7.303], [4.611, 9.432, 7.41], [5.838, 8.989, 8.365], [5.655, 7.423, 8.753], [0.229, 2.382, 18.438], [3.564, 6.04, 18.23], [1.707, 4.233, 23.846], [2.902, 4.272, 15.648], [8.605, 7.805, 16.378], [4.146, 0.724, 23.896], [9.727, 0.493, 18.741], [8.807, 6.217, 18.529], [1.742, 2.487, 21.889], [8.368, 3.988, 19.685], [1.706, 0.733, 23.843], [6.959, 7.728, 23.847], [0.771, 0.642, 20.255], [5.584, 4.227, 22.373], [0.335, 4.23, 22.371], [8.252, 5.976, 23.471], [0.57, 4.306, 20.172], [7.169, 2.32, 19.824], [8.789, 9.179, 18.47], [2.004, 6.006, 19.744], [3.125, 3.125, 17.737], [4.149, 4.226, 23.897], [5.583, 0.726, 22.374], [9.396, 0.729, 23.899], [0.773, 7.471, 15.979], [1.744, 9.478, 21.889], [9.134, 5.586, 14.636], [9.399, 4.228, 23.896], [2.421, 10.042, 15.384], [0.6, 7.701, 20.044], [9.715, 2.481, 22.081], [8.101, 1.005, 17.56], [0.833, 9.474, 18.139], [8.25, 9.476, 23.472], [9.72, 9.481, 22.083], [4.467, 2.476, 22.083], [7.617, 9.526, 16.778], [3.099, 4.185, 20.051], [6.994, 5.979, 21.887], [9.718, 5.979, 22.077], [3.14, 7.648, 20.066], [4.579, 4.307, 18.673], [6.016, 7.468, 20.162], [9.945, 4.309, 18.381], [8.249, 2.478, 23.474], [4.468, 9.475, 22.081], [6.995, 9.473, 21.89], [6.958, 4.23, 23.843], [1.708, 7.727, 23.84], [0.774, 9.17, 14.964], [1.744, 5.975, 21.884], [10.13, 7.713, 17.851], [0.789, 5.838, 18.035], [4.469, 5.976, 22.08], [0.332, 0.732, 22.373], [5.653, 0.838, 20.069], [3.158, 1.053, 19.445], [5.854, 4.29, 20.315], [2.037, 9.385, 19.775], [1.816, 2.529, 19.735], [9.4, 7.726, 23.893], [8.591, 1.039, 20.182], [0.335, 7.727, 22.368], [5.587, 7.725, 22.374], [2.999, 5.975, 23.469], [2.998, 2.478, 23.472], [4.148, 7.725, 23.897], [7.272, 5.798, 19.817], [3.0, 9.475, 23.471], [6.992, 2.476, 21.89], [6.955, 0.727, 23.843], [4.83, 7.6, 18.613], [8.39, 3.904, 16.904], [8.382, 0.622, 13.818], [5.473, 10.282, 12.51], [2.903, 4.98, 13.084], [3.966, 9.453, 18.79], [9.58, 10.09, 15.357], [5.184, 0.638, 17.393], [6.114, 4.438, 15.321], [4.364, 0.289, 15.324], [6.01, 2.946, 18.246], [4.317, 2.433, 15.754], [9.271, 3.359, 15.91], [7.44, 5.865, 16.214], [4.571, 3.773, 13.831], [5.975, 8.388, 17.09], [1.115, 5.399, 15.215], [6.734, 0.231, 15.209], [0.046, 3.786, 16.177], [3.375, 3.251, 16.385], [6.696, 2.379, 16.322]]}, "structure_after_r2SCAN": {"cell_angstrom": [10.5, 10.5, 29.0], "elements": "O O O Si O Si Si Si O O O O O O Si O Si Si O O O O O O Si O Si O O Si Si Si O Si O O O Si Si O O O O O O O O Si O O O Si O Si O O O O O O Si O Si O Si O Si O Si O Si O O O O O O O Hf O O O O O O Hf Hf Hf O Hf O Hf O O Hf O O O O O O O O O O Hf O O Hf O O O O Hf O Hf Hf O O O O Hf O Hf O O Hf O O O Hf Hf O O Hf Hf Hf Hf O Hf Hf O O Hf O Gd O O O O O O Gd O O B Gd Gd O Gd O O B Gd", "tags": "10100011111111100111100011000101010111110011101110101110000000100111000011211211212212221111122212121121122211221111222221211221111121222221222111111111111111111111", "positions_angstrom": [[5.239, 7.842, 11.355], [4.009, 0.845, 5.698], [0.464, 0.572, 11.53], [4.506, 9.771, 5.813], [3.148, 3.468, 6.165], [2.521, 4.906, 6.762], [3.461, 4.909, 9.706], [8.999, 2.97, 9.18], [6.166, 3.303, 12.202], [9.217, 6.816, 12.277], [8.175, 1.531, 12.19], [0.629, 9.21, 13.207], [2.11, 5.278, 10.533], [6.418, 5.286, 17.876], [7.644, 2.981, 11.748], [4.399, 2.02, 8.058], [7.486, 9.611, 6.004], [3.744, 1.935, 9.571], [3.847, 1.459, 13.239], [2.197, 1.471, 9.834], [7.593, 8.842, 11.927], [7.993, 0.663, 5.863], [10.472, 0.589, 6.247], [8.596, 8.468, 5.59], [6.101, 9.216, 11.375], [7.287, 6.484, 10.598], [9.773, 7.464, 6.146], [3.448, 8.718, 5.102], [9.188, 4.302, 8.275], [4.023, 0.476, 12.025], [3.411, 1.947, 6.76], [9.476, 5.345, 12.957], [0.634, 7.739, 5.256], [0.994, 1.947, 10.809], [2.069, 1.305, 7.418], [2.825, 9.892, 11.807], [0.601, 5.227, 12.762], [8.344, 7.566, 11.186], [1.889, 4.596, 12.011], [7.717, 3.088, 10.099], [2.666, 6.396, 6.054], [0.243, 10.16, 8.643], [9.033, 8.283, 9.922], [3.78, 3.413, 10.124], [1.58, 2.994, 11.897], [9.349, 5.873, 6.073], [6.098, 9.707, 9.82], [1.232, 9.608, 11.733], [0.946, 8.588, 10.454], [8.902, 1.745, 8.141], [4.548, 1.024, 10.599], [9.834, 4.478, 6.786], [4.768, 5.573, 10.307], [5.077, -0.025, 18.514], [10.356, 2.73, 10.02], [1.863, 9.152, 6.942], [10.144, 7.732, 7.722], [6.03, 9.548, 5.231], [9.42, 3.087, 5.981], [0.948, 4.583, 6.935], [9.185, 1.55, 6.541], [3.348, 5.159, 8.119], [5.746, 6.785, 10.233], [7.209, 9.273, 7.567], [2.166, 7.961, 5.827], [8.694, 4.182, 12.21], [10.386, 8.643, 9.139], [9.115, 2.253, 14.696], [1.078, 0.036, 7.303], [4.611, 9.432, 7.41], [5.838, 8.989, 8.365], [5.655, 7.423, 8.753], [0.678, 1.998, 18.042], [3.91, 5.534, 17.858], [2.18, 3.754, 23.439], [3.138, 3.77, 15.468], [8.994, 7.703, 16.022], [4.619, 0.244, 23.489], [10.211, 0.137, 18.245], [9.12, 5.861, 18.14], [2.215, 2.007, 21.483], [8.757, 3.532, 19.273], [2.179, 0.254, 23.436], [7.432, 7.248, 23.44], [1.254, 0.173, 19.8], [6.057, 3.748, 21.966], [0.809, 3.75, 21.964], [8.725, 5.497, 23.064], [0.999, 3.859, 19.77], [7.684, 1.749, 19.373], [9.194, 8.849, 18.215], [2.401, 5.533, 19.348], [3.415, 2.62, 17.515], [4.622, 3.746, 23.49], [6.056, 0.246, 21.967], [9.87, 0.249, 23.492], [1.096, 7.209, 15.799], [2.217, 8.998, 21.482], [9.372, 5.36, 14.541], [9.873, 3.748, 23.49], [3.012, 9.589, 15.207], [1.011, 7.3, 19.608], [10.188, 2.001, 21.674], [8.339, 0.792, 17.477], [1.295, 9.087, 17.661], [8.723, 8.996, 23.065], [10.193, 9.002, 21.676], [4.94, 1.996, 21.676], [7.864, 9.252, 16.651], [3.511, 3.744, 19.742], [7.467, 5.499, 21.481], [10.191, 5.499, 21.67], [3.524, 7.177, 19.672], [4.977, 3.827, 18.383], [6.413, 6.991, 19.803], [10.335, 3.873, 18.02], [8.722, 1.998, 23.067], [4.942, 8.995, 21.674], [7.468, 8.993, 21.483], [7.432, 3.75, 23.437], [2.181, 7.247, 23.433], [1.165, 9.089, 15.261], [2.218, 5.495, 21.478], [10.45, 7.351, 17.614], [1.136, 5.422, 17.66], [4.942, 5.496, 21.674], [0.806, 0.252, 21.966], [6.159, 0.295, 19.695], [3.649, 0.58, 19.067], [6.271, 3.832, 19.946], [2.481, 8.959, 19.375], [2.274, 2.072, 19.333], [9.873, 7.247, 23.486], [9.187, 0.619, 19.814], [0.809, 7.248, 21.962], [6.06, 7.246, 21.967], [3.473, 5.496, 23.062], [3.472, 1.998, 23.065], [4.622, 7.246, 23.49], [7.66, 5.301, 19.471], [3.473, 8.995, 23.064], [7.465, 1.997, 21.484], [7.429, 0.247, 23.437], [5.191, 7.084, 18.297], [8.705, 3.615, 16.593], [9.124, 0.315, 13.652], [5.365, 10.106, 12.501], [3.027, 4.935, 13.076], [4.414, 8.968, 18.44], [10.183, 10.266, 15.793], [5.766, 0.009, 17.035], [6.341, 4.223, 15.132], [4.892, -0.078, 14.926], [6.28, 2.409, 17.93], [4.7, 2.03, 15.575], [9.587, 3.129, 15.593], [7.689, 5.75, 16.029], [4.737, 3.598, 13.732], [6.414, 7.792, 16.784], [1.487, 5.166, 15.089], [7.344, -0.178, 14.922], [0.371, 3.483, 15.882], [3.667, 2.76, 16.176], [7.074, 2.119, 15.962]]}, "run_times": ["melt and quench of 2 cells with the learned potential PET-MAD, 64 runs (164 atoms): 2,567 to 9,556 s each on 4 vCPUs (AMD EPYC, Intel Xeon).", "r²SCAN relaxation in VASP, 128 runs (164 atoms): 756 to 5,720 s each on 16 vCPUs (AMD EPYC, Intel Xeon).", "HSE06 single point in VASP, 4 runs (164 atoms): 1,456 to 2,248 s each on 16 vCPUs (AMD EPYC, Intel Xeon)."]}